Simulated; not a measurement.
{"series": "On oxides, a metal atom takes as many HCOO as its valence", "what_changes": "the surface", "about": "These values are gathered from the members' own records, and the series may have further members that aren't given here. A pair of members is compared in the methods that have both. The methods disagree on it if two put it in opposite orders, each by more than any stated margin, and it's otherwise too close to tell if one is within that margin. Signs are counted likewise. A percentage is null where the mean size is within the margin. Agreement between methods doesn't show that they're right.", "quantities": [{"quantity": "the energy to take up the last ligand from its acid, in eV", "methods_and_checks": ["A model of a step in thermal atomic layer etching. Materials and reagents are varied systematically, so this pair needn't be a known or workable etch. Each value is the energy of its equation's right side less the left, so a large positive one is a very unfavourable step. What isn't in square brackets is a gas. Each gas is the one written molecule, though some would condense or form dimers, as those of Al and Ga do strongly. Plane-wave PAW DFT, with no zero-point terms. Learned potentials proposed the structures, r²SCAN+rVV10 converged them, and any other method is a single point on those. RPBE has no dispersion term, so can put a state that dispersion binds, as it does a large adsorbed molecule, far too high. This sort missed our check against whether acetylacetone etches oxide powders continuously, a little or not at all, which tests only an order. Over 9 cases, the energy of an atom's whole removal from one flat face in r²SCAN+rVV10 put 7 of 20 like pairs (35%) in the measured order, where the mark was 75% and chance gives 50%. So these energies alone don't tell which oxides an acid etches. No other acid was tested. Split afterwards, 4 of 6 pairs of one valence were right, but only 3 of the other 14. The likely reason is that these energies lack the entropy of the gas that is used up, and so favour a metal that takes more ligands. With two or more ligands on the atom, one search alone can miss a far lower form. "], "members": [{"member": "amorphous SiO₂ with 1.4 free OH per nm²", "note": "[Si with 3 HCOO, 3 H] + HCOOH → [Si with 4 HCOO, 4 H]. With 3 HCOO, 1 of the surface's own O has changed site. That state's energy includes this, on which the methods can differ much. With 3 HCOO, the Si atom has moved 2.3 Å from its site, and is already partly removed. With 4 HCOO, the Si atom has moved 3.6 Å from its site, and is already partly removed. By a learned potential, the surface with 3 HCOO on its Si atom and 3 H on its O atoms is metastable by about 1.3 eV. The reacting Si is in a strained three-membered ring, so it's probably more reactive than most of a silica surface. The whole face can rebuild to a lower form. Its own record lists a doubt.", "r²SCAN+rVV10": -0.44, "HSE06-D3(BJ)": -0.1, "rev-vdW-DF2": -0.23, "RPBE": 1.18}, {"member": "bare CaO(100)", "note": "[Ca with 1 HCOO, 1 H] + HCOOH → [Ca with 2 HCOO, 2 H]. By a learned potential, the surface with 2 HCOO on its Ca atom and 2 H on its O atoms is metastable by about 0.3 eV.", "r²SCAN+rVV10": -2.04, "HSE06-D3(BJ)": -1.97, "rev-vdW-DF2": -1.76, "RPBE": -1.09, "ωB97M-V": -2.0}, {"member": "bare CoO(100)", "note": "[Co with 1 HCOO, 1 H] + HCOOH → [Co with 2 HCOO, 2 H]. With 2 HCOO, a form with a ligand on a neighbouring atom may lie lower. HSE06-D3(BJ) and rev-vdW-DF2 are less sure here. Its own record lists a doubt.", "r²SCAN+rVV10": -1.44, "HSE06-D3(BJ)": -0.95, "rev-vdW-DF2": -1.73, "RPBE": -0.75}, {"member": "bare Cr₂O₃(01-12)", "note": "[Cr with 2 HCOO, 2 H] + HCOOH → [Cr with 3 HCOO, 3 H]. With 2 HCOO, 1 of the surface's own O has changed site. That state's energy includes this, on which the methods can differ much. With 3 HCOO, the Cr atom has moved 2.1 Å from its site, and is already partly removed. By a learned potential, the surface with 2 HCOO on its Cr atom and 2 H on its O atoms is metastable by about 0.4 eV. Its own record lists a doubt.", "r²SCAN+rVV10": -2.48, "HSE06-D3(BJ)": -2.35, "rev-vdW-DF2": -2.04, "RPBE": -1.29, "ωB97M-V": -2.57}, {"member": "bare CuO(111)", "note": "One of its states wasn't found as a sound minimum, though it may have one."}, {"member": "bare Cu₂O(111)", "note": "[surface] + HCOOH → [Cu with 1 HCOO, 1 H]. Its own record lists a doubt.", "r²SCAN+rVV10": -1.58, "HSE06-D3(BJ)": -1.69, "rev-vdW-DF2": -1.39, "RPBE": -0.81}, {"member": "bare MgO(100)", "note": "[Mg with 1 HCOO, 1 H] + HCOOH → [Mg with 2 HCOO, 2 H]. By a learned potential, the surface with 2 HCOO on its Mg atom and 2 H on its O atoms is metastable by about 0.9 eV.", "r²SCAN+rVV10": -0.98, "HSE06-D3(BJ)": -0.93, "rev-vdW-DF2": -0.74, "RPBE": -0.15, "ωB97M-V": -0.92}, {"member": "bare NiO(100)", "note": "[Ni with 1 HCOO, 1 H] + HCOOH → [Ni with 2 HCOO, 2 H]. With 2 HCOO, a form with a ligand on a neighbouring atom may lie lower. HSE06-D3(BJ) is less sure here.", "r²SCAN+rVV10": -0.87, "HSE06-D3(BJ)": -0.68, "rev-vdW-DF2": -0.78, "RPBE": 0.05, "ωB97M-V": -0.66}, {"member": "bare amorphous Al₂O₃", "note": "[Al with 2 HCOO, 2 H] + HCOOH → [Al with 3 HCOO, 3 H]. With 2 HCOO, 1 proton lies under the surface, and no way there was calculated. So that state's energy isn't that of binding on top. With 2 HCOO, 1 of the surface's own O has changed site. That state's energy includes this, on which the methods can differ much. With 3 HCOO, 1 proton lies under the surface, and no way there was calculated. So that state's energy isn't that of binding on top. With 3 HCOO, 1 of the surface's own O has changed site. That state's energy includes this, on which the methods can differ much. Its own record lists a doubt.", "r²SCAN+rVV10": -1.63, "HSE06-D3(BJ)": -1.5, "RPBE": -0.47, "ωB97M-V": -1.57}, {"member": "bare amorphous HfO₂", "note": "[Hf with 3 HCOO, 3 H] + HCOOH → [Hf with 4 HCOO, 4 H]. With 3 HCOO, 1 of the surface's own O has changed site. That state's energy includes this, on which the methods can differ much. With 4 HCOO, 1 of the surface's own O has changed site. That state's energy includes this, on which the methods can differ much. With 4 HCOO, a ligand is mainly bonded to a neighbouring Hf atom. By a learned potential, the surface with 4 HCOO on its Hf atom and 4 H on its O atoms is metastable by about 0.5 eV. Its own record lists a doubt.", "r²SCAN+rVV10": -1.06, "HSE06-D3(BJ)": -0.94, "ωB97M-V": -1.11}, {"member": "bare anatase TiO₂(101)", "note": "[Ti with 3 HCOO, 3 H] + HCOOH → [Ti with 4 HCOO, 4 H]. With 3 HCOO, 1 of the surface's own O has changed site. That state's energy includes this, on which the methods can differ much. With 4 HCOO, the Ti atom has moved 3.0 Å from its site, and is already partly removed. By a learned potential, the surface with 3 HCOO on its Ti atom and 3 H on its O atoms is metastable by about 0.5 eV. Its own record lists a doubt.", "r²SCAN+rVV10": -0.88, "HSE06-D3(BJ)": -0.88, "ωB97M-V": -1.04}, {"member": "bare bixbyite In₂O₃(111)", "note": "[In with 2 HCOO, 2 H] + HCOOH → [In with 3 HCOO, 3 H]. With 2 HCOO, 1 of the surface's own O has changed site. That state's energy includes this, on which the methods can differ much. With 3 HCOO, 2 of the surface's own O have changed site. That state's energy includes this, on which the methods can differ much. By a learned potential, the surface with 3 HCOO on its In atom and 3 H on its O atoms is metastable by about 1.1 eV.", "r²SCAN+rVV10": -1.34, "HSE06-D3(BJ)": -1.09, "rev-vdW-DF2": -0.93, "RPBE": 0.03, "ωB97M-V": -1.37}, {"member": "bare bixbyite Sc₂O₃(111)", "note": "[Sc with 2 HCOO, 2 H] + HCOOH → [Sc with 3 HCOO, 3 H]. With 2 HCOO, 1 of the surface's own O has changed site. That state's energy includes this, on which the methods can differ much. With 3 HCOO, 2 of the surface's own O have changed site. That state's energy includes this, on which the methods can differ much. By a learned potential, the surface with 3 HCOO on its Sc atom and 3 H on its O atoms is metastable by about 0.6 eV.", "r²SCAN+rVV10": -1.8, "HSE06-D3(BJ)": -1.61, "rev-vdW-DF2": -1.49, "RPBE": -0.57, "ωB97M-V": -1.82}, {"member": "bare bixbyite Y₂O₃(111)", "note": "[Y with 2 HCOO, 2 H] + HCOOH → [Y with 3 HCOO, 3 H]. With 2 HCOO, 1 of the surface's own O has changed site. That state's energy includes this, on which the methods can differ much. With 3 HCOO, 2 of the surface's own O have changed site. That state's energy includes this, on which the methods can differ much. By a learned potential, the surface with 2 HCOO on its Y atom and 2 H on its O atoms is metastable by about 0.8 eV.", "r²SCAN+rVV10": -2.46, "HSE06-D3(BJ)": -2.31, "rev-vdW-DF2": -2.16, "RPBE": -1.37, "ωB97M-V": -2.49}, {"member": "bare hexagonal La₂O₃(0001)", "note": "[La with 2 HCOO, 2 H] + HCOOH → [La with 3 HCOO, 3 H].", "r²SCAN+rVV10": -2.24, "HSE06-D3(BJ)": -2.18, "rev-vdW-DF2": -1.92, "RPBE": -1.14, "ωB97M-V": -2.31}, {"member": "bare monoclinic HfO₂(-111)", "note": "No reliable value was found."}, {"member": "bare monoclinic ZrO₂(-111)", "note": "[Zr with 3 HCOO, 3 H] + HCOOH → [Zr with 4 HCOO, 4 H]. With 3 HCOO, 1 of the surface's own O has changed site. That state's energy includes this, on which the methods can differ much. With 3 HCOO, a ligand is mainly bonded to a neighbouring Zr atom. With 4 HCOO, 1 of the surface's own O has changed site. That state's energy includes this, on which the methods can differ much. By a learned potential, the surface with 4 HCOO on its Zr atom and 4 H on its O atoms is metastable by about 1.3 eV.", "r²SCAN+rVV10": -1.11, "HSE06-D3(BJ)": -1.07, "rev-vdW-DF2": -0.94, "RPBE": -0.17, "ωB97M-V": -1.1}, {"member": "bare rutile GeO₂(110)", "note": "[Ge with 3 HCOO, 3 H] + HCOOH → [Ge with 4 HCOO, 4 H]. With 3 HCOO, the Ge atom has moved 2.1 Å from its site, and is already partly removed. With 4 HCOO, the Ge atom has moved 5.8 Å from its site, and is already partly removed. By a learned potential, the surface with 3 HCOO on its Ge atom and 3 H on its O atoms is metastable by about 2.7 eV. Its own record lists a doubt.", "r²SCAN+rVV10": -0.69, "HSE06-D3(BJ)": -0.59, "rev-vdW-DF2": -0.46, "RPBE": -0.2, "ωB97M-V": -0.7}, {"member": "bare rutile SnO₂(110)", "note": "[Sn with 3 HCOO, 3 H] + HCOOH → [Sn with 4 HCOO, 4 H]. With 3 HCOO, 1 proton lies under the surface, and no way there was calculated. So that state's energy isn't that of binding on top. With 3 HCOO, 1 of the surface's own O has changed site. That state's energy includes this, on which the methods can differ much. With 4 HCOO, the Sn atom has moved 5.4 Å from its site, and is already partly removed. By a learned potential, the surface with 3 HCOO on its Sn atom and 3 H on its O atoms is metastable by about 3.8 eV. Its own record lists a doubt.", "r²SCAN+rVV10": -0.22, "HSE06-D3(BJ)": -0.13, "rev-vdW-DF2": -0.1, "RPBE": -0.1, "ωB97M-V": -0.19}, {"member": "bare rutile TiO₂(110)", "note": "[Ti with 3 HCOO, 3 H] + HCOOH → [Ti with 4 HCOO, 4 H]. With 3 HCOO, the Ti atom has moved 2.0 Å from its site, and is already partly removed. With 4 HCOO, 1 of the surface's own O has changed site. That state's energy includes this, on which the methods can differ much. With 4 HCOO, the Ti atom has moved 4.9 Å from its site, and is already partly removed. By a learned potential, the surface with 4 HCOO on its Ti atom and 4 H on its O atoms is metastable by about 1.0 eV. Its own record lists a doubt.", "r²SCAN+rVV10": -0.85, "HSE06-D3(BJ)": -0.68, "rev-vdW-DF2": -0.74, "RPBE": -0.09, "ωB97M-V": -0.98}, {"member": "bare wurtzite ZnO(10-10)", "note": "[Zn with 1 HCOO, 1 H] + HCOOH → [Zn with 2 HCOO, 2 H]. By a learned potential, the surface with 2 HCOO on its Zn atom and 2 H on its O atoms is metastable by about 0.8 eV.", "r²SCAN+rVV10": -1.73, "HSE06-D3(BJ)": -1.62, "rev-vdW-DF2": -1.44, "RPBE": -0.73, "ωB97M-V": -1.74}, {"member": "bare α-Al₂O₃(0001)", "note": "[Al with 2 HCOO, 2 H] + HCOOH → [Al with 3 HCOO, 3 H]. With 2 HCOO, 1 of the surface's own O has changed site. That state's energy includes this, on which the methods can differ much. With 2 HCOO, the Al atom has moved 2.7 Å from its site. With 3 HCOO, the Al atom has moved 5.6 Å from its site. Its own record lists a doubt.", "r²SCAN+rVV10": -2.59, "HSE06-D3(BJ)": -2.46, "rev-vdW-DF2": -2.29, "RPBE": -1.71, "ωB97M-V": -2.54}, {"member": "bare α-Fe₂O₃(01-12)", "note": "[Fe with 2 HCOO, 2 H] + HCOOH → [Fe with 3 HCOO, 3 H]. With 2 HCOO, 1 of the surface's own O has changed site. That state's energy includes this, on which the methods can differ much. By a learned potential, the surface with 2 HCOO on its Fe atom and 2 H on its O atoms is metastable by about 0.6 eV. HSE06-D3(BJ) is less sure here. Its own record lists a doubt.", "r²SCAN+rVV10": -1.62, "HSE06-D3(BJ)": -1.79, "rev-vdW-DF2": -1.01, "RPBE": -0.31}, {"member": "bare β-Ga₂O₃(010)", "note": "[Ga with 2 HCOO, 2 H] + HCOOH → [Ga with 3 HCOO, 3 H]. With 2 HCOO, 1 of the surface's own O has changed site. That state's energy includes this, on which the methods can differ much. With 3 HCOO, 1 of the surface's own O has changed site. That state's energy includes this, on which the methods can differ much. With 3 HCOO, the Ga atom has moved 3.8 Å from its site, and is already partly removed. By a learned potential, the surface with 3 HCOO on its Ga atom and 3 H on its O atoms is metastable by about 0.5 eV. The whole face can rebuild to a lower form.", "r²SCAN+rVV10": -1.97, "HSE06-D3(BJ)": -1.83, "rev-vdW-DF2": -1.7, "RPBE": -1.25, "ωB97M-V": -1.85}]}, {"quantity": "the energy for the atom to leave with its ligands, in eV", "methods_and_checks": ["A model of a step in thermal atomic layer etching. Materials and reagents are varied systematically, so this pair needn't be a known or workable etch. Each value is the energy of its equation's right side less the left, so a large positive one is a very unfavourable step. What isn't in square brackets is a gas. Each gas is the one written molecule, though some would condense or form dimers, as those of Al and Ga do strongly. Plane-wave PAW DFT, with no zero-point terms. Learned potentials proposed the structures, r²SCAN+rVV10 converged them, and any other method is a single point on those. RPBE has no dispersion term, so can put a state that dispersion binds, as it does a large adsorbed molecule, far too high. This sort missed our check against whether acetylacetone etches oxide powders continuously, a little or not at all, which tests only an order. Over 9 cases, the energy of an atom's whole removal from one flat face in r²SCAN+rVV10 put 7 of 20 like pairs (35%) in the measured order, where the mark was 75% and chance gives 50%. So these energies alone don't tell which oxides an acid etches. No other acid was tested. Split afterwards, 4 of 6 pairs of one valence were right, but only 3 of the other 14. The likely reason is that these energies lack the entropy of the gas that is used up, and so favour a metal that takes more ligands. With two or more ligands on the atom, one search alone can miss a far lower form. "], "members": [{"member": "amorphous SiO₂ with 1.4 free OH per nm²", "note": "[Si with 4 HCOO, 4 H] → [vacancy, 4 H] + Si(HCOO)₄. With 4 HCOO, the Si atom has moved 3.6 Å from its site, and is already partly removed. Around the vacancy, 1 proton lies under the surface, and no way there was calculated. So that state's energy isn't that of binding on top. Around the vacancy, 1 of the surface's own O has changed site. That state's energy includes this, on which the methods can differ much. By a learned potential, the surface with 4 HCOO on its Si atom and 4 H on its O atoms is metastable by about 1.3 eV. The reacting Si is in a strained three-membered ring, so it's probably more reactive than most of a silica surface. The whole face can rebuild to a lower form. Its own record lists a doubt.", "r²SCAN+rVV10": 1.88, "HSE06-D3(BJ)": 1.61, "rev-vdW-DF2": 1.53, "RPBE": -0.77, "ωB97M-V": 1.68}, {"member": "bare CaO(100)", "note": "[Ca with 2 HCOO, 2 H] → [vacancy, 2 H] + Ca(HCOO)₂. By a learned potential, the surface with 2 HCOO on its Ca atom and 2 H on its O atoms is metastable by about 0.3 eV.", "r²SCAN+rVV10": 4.15, "HSE06-D3(BJ)": 4.41, "rev-vdW-DF2": 3.68, "RPBE": 2.2, "ωB97M-V": 4.17}, {"member": "bare CoO(100)", "note": "[Co with 2 HCOO, 2 H] → [vacancy, 2 H] + Co(HCOO)₂. With 2 HCOO, a form with a ligand on a neighbouring atom may lie lower. HSE06-D3(BJ), RPBE and rev-vdW-DF2 are less sure here. Its own record lists a doubt.", "r²SCAN+rVV10": 3.49, "HSE06-D3(BJ)": 3.13, "rev-vdW-DF2": 3.12, "RPBE": 1.35}, {"member": "bare Cr₂O₃(01-12)", "note": "[Cr with 3 HCOO, 3 H] → [vacancy, 3 H] + Cr(HCOO)₃. With 3 HCOO, the Cr atom has moved 2.1 Å from its site, and is already partly removed. Its own record lists a doubt.", "r²SCAN+rVV10": 6.19, "HSE06-D3(BJ)": 6.07, "rev-vdW-DF2": 5.26, "RPBE": 3.03, "ωB97M-V": 6.5}, {"member": "bare CuO(111)", "note": "One of its states wasn't found as a sound minimum, though it may have one."}, {"member": "bare Cu₂O(111)", "note": "[Cu with 1 HCOO, 1 H] → [vacancy, 1 H] + Cu(HCOO). Around the vacancy, 1 of the surface's own O has changed site. That state's energy includes this, on which the methods can differ much. In the surface without its Cu atom and with 1 H in its place, the gap has all but closed in r²SCAN+rVV10, and the methods can differ much over that. In r²SCAN+rVV10 the vacancy can heal by 0.2 eV. RPBE and rev-vdW-DF2 are less sure here. Its own record lists a doubt.", "r²SCAN+rVV10": 3.94, "HSE06-D3(BJ)": 4.72, "rev-vdW-DF2": 3.45, "RPBE": 2.33}, {"member": "bare MgO(100)", "note": "[Mg with 2 HCOO, 2 H] → [vacancy, 2 H] + Mg(HCOO)₂. By a learned potential, the surface with 2 HCOO on its Mg atom and 2 H on its O atoms is metastable by about 0.9 eV.", "r²SCAN+rVV10": 3.22, "HSE06-D3(BJ)": 3.5, "rev-vdW-DF2": 2.7, "RPBE": 1.47, "ωB97M-V": 3.17}, {"member": "bare NiO(100)", "note": "[Ni with 2 HCOO, 2 H] → [vacancy, 2 H] + Ni(HCOO)₂. With 2 HCOO, a form with a ligand on a neighbouring atom may lie lower. In r²SCAN+rVV10 another spin of Ni(HCOO)₂ lies within 0.3 eV, which the other methods didn't calculate and may prefer. HSE06-D3(BJ) is less sure here.", "r²SCAN+rVV10": 3.41, "HSE06-D3(BJ)": 3.21, "rev-vdW-DF2": 2.93, "RPBE": 1.25, "ωB97M-V": 3.21}, {"member": "bare amorphous Al₂O₃", "note": "[Al with 3 HCOO, 3 H] → [vacancy, 3 H] + Al(HCOO)₃. With 3 HCOO, 1 proton lies under the surface, and no way there was calculated. So that state's energy isn't that of binding on top. With 3 HCOO, 1 of the surface's own O has changed site. That state's energy includes this, on which the methods can differ much. Around the vacancy, 1 of the surface's own O has changed site. That state's energy includes this, on which the methods can differ much. Its own record lists a doubt.", "r²SCAN+rVV10": 4.59, "HSE06-D3(BJ)": 4.5, "rev-vdW-DF2": 4.13, "RPBE": 2.59, "ωB97M-V": 4.66}, {"member": "bare amorphous HfO₂", "note": "[Hf with 4 HCOO, 4 H] → [vacancy, 4 H] + Hf(HCOO)₄. With 4 HCOO, 1 of the surface's own O has changed site. That state's energy includes this, on which the methods can differ much. With 4 HCOO, a ligand is mainly bonded to a neighbouring Hf atom. By a learned potential, the surface with 4 HCOO on its Hf atom and 4 H on its O atoms is metastable by about 0.5 eV. Its own record lists a doubt.", "r²SCAN+rVV10": 3.84, "HSE06-D3(BJ)": 3.86, "rev-vdW-DF2": 3.03, "ωB97M-V": 4.11}, {"member": "bare anatase TiO₂(101)", "note": "[Ti with 4 HCOO, 4 H] → [vacancy, 4 H] + Ti(HCOO)₄. With 4 HCOO, the Ti atom has moved 3.0 Å from its site, and is already partly removed. Around the vacancy, 1 proton lies under the surface, and no way there was calculated. So that state's energy isn't that of binding on top. Its own record lists a doubt.", "r²SCAN+rVV10": 3.65, "HSE06-D3(BJ)": 3.98, "rev-vdW-DF2": 3.09, "RPBE": 1.06, "ωB97M-V": 3.87}, {"member": "bare bixbyite In₂O₃(111)", "note": "[In with 3 HCOO, 3 H] → [vacancy, 3 H] + In(HCOO)₃. With 3 HCOO, 2 of the surface's own O have changed site. That state's energy includes this, on which the methods can differ much. By a learned potential, the surface with 3 HCOO on its In atom and 3 H on its O atoms is metastable by about 1.1 eV.", "r²SCAN+rVV10": 4.2, "HSE06-D3(BJ)": 3.96, "rev-vdW-DF2": 3.14, "ωB97M-V": 4.43}, {"member": "bare bixbyite Sc₂O₃(111)", "note": "[Sc with 3 HCOO, 3 H] → [vacancy, 3 H] + Sc(HCOO)₃. With 3 HCOO, 2 of the surface's own O have changed site. That state's energy includes this, on which the methods can differ much. By a learned potential, the surface with 3 HCOO on its Sc atom and 3 H on its O atoms is metastable by about 0.6 eV.", "r²SCAN+rVV10": 5.67, "HSE06-D3(BJ)": 5.73, "rev-vdW-DF2": 4.94, "RPBE": 2.58, "ωB97M-V": 5.95}, {"member": "bare bixbyite Y₂O₃(111)", "note": "[Y with 3 HCOO, 3 H] → [vacancy, 3 H] + Y(HCOO)₃. With 3 HCOO, 2 of the surface's own O have changed site. That state's energy includes this, on which the methods can differ much.", "r²SCAN+rVV10": 6.9, "HSE06-D3(BJ)": 6.83, "rev-vdW-DF2": 6.18, "RPBE": 3.94, "ωB97M-V": 7.19}, {"member": "bare hexagonal La₂O₃(0001)", "note": "[La with 3 HCOO, 3 H] → [vacancy, 3 H] + La(HCOO)₃.", "r²SCAN+rVV10": 5.06, "HSE06-D3(BJ)": 5.2, "rev-vdW-DF2": 4.29, "RPBE": 1.57, "ωB97M-V": 5.23}, {"member": "bare monoclinic HfO₂(-111)", "note": "[Hf with 4 HCOO, 4 H] → [vacancy, 4 H] + Hf(HCOO)₄. With 4 HCOO, 2 of the surface's own O have changed site. That state's energy includes this, on which the methods can differ much. With 4 HCOO, a ligand is mainly bonded to a neighbouring Hf atom. By a learned potential, the surface with 4 HCOO on its Hf atom and 4 H on its O atoms is metastable by about 0.9 eV.", "r²SCAN+rVV10": 5.94, "HSE06-D3(BJ)": 5.98, "rev-vdW-DF2": 4.91, "ωB97M-V": 6.16}, {"member": "bare monoclinic ZrO₂(-111)", "note": "[Zr with 4 HCOO, 4 H] → [vacancy, 4 H] + Zr(HCOO)₄. With 4 HCOO, 1 of the surface's own O has changed site. That state's energy includes this, on which the methods can differ much. By a learned potential, the surface with 4 HCOO on its Zr atom and 4 H on its O atoms is metastable by about 1.3 eV.", "r²SCAN+rVV10": 5.89, "HSE06-D3(BJ)": 6.1, "rev-vdW-DF2": 5.1, "RPBE": 1.81, "ωB97M-V": 6.31}, {"member": "bare rutile GeO₂(110)", "note": "[Ge with 4 HCOO, 4 H] → [vacancy, 4 H] + Ge(HCOO)₄. With 4 HCOO, the Ge atom has moved 5.8 Å from its site, and is already partly removed. By a learned potential, the surface with 4 HCOO on its Ge atom and 4 H on its O atoms is metastable by about 2.3 eV. Its own record lists a doubt.", "r²SCAN+rVV10": 2.96, "HSE06-D3(BJ)": 2.84, "rev-vdW-DF2": 2.26, "RPBE": 0.11, "ωB97M-V": 3.09}, {"member": "bare rutile SnO₂(110)", "note": "[Sn with 4 HCOO, 4 H] → [vacancy, 4 H] + Sn(HCOO)₄. With 4 HCOO, the Sn atom has moved 5.4 Å from its site, and is already partly removed. By a learned potential, the surface with 4 HCOO on its Sn atom and 4 H on its O atoms is metastable by about 3.5 eV. Its own record lists a doubt.", "r²SCAN+rVV10": 3.57, "HSE06-D3(BJ)": 3.56, "rev-vdW-DF2": 2.84, "RPBE": 0.97, "ωB97M-V": 3.8}, {"member": "bare rutile TiO₂(110)", "note": "[Ti with 4 HCOO, 4 H] → [vacancy, 4 H] + Ti(HCOO)₄. With 4 HCOO, 1 of the surface's own O has changed site. That state's energy includes this, on which the methods can differ much. With 4 HCOO, the Ti atom has moved 4.9 Å from its site, and is already partly removed. By a learned potential, the surface with 4 HCOO on its Ti atom and 4 H on its O atoms is metastable by about 1.0 eV. Its own record lists a doubt.", "r²SCAN+rVV10": 3.47, "HSE06-D3(BJ)": 3.76, "rev-vdW-DF2": 3.06, "RPBE": 0.73, "ωB97M-V": 3.74}, {"member": "bare wurtzite ZnO(10-10)", "note": "[Zn with 2 HCOO, 2 H] → [vacancy, 2 H] + Zn(HCOO)₂. By a learned potential, the surface with 2 HCOO on its Zn atom and 2 H on its O atoms is metastable by about 0.8 eV.", "r²SCAN+rVV10": 3.81, "HSE06-D3(BJ)": 3.72, "rev-vdW-DF2": 3.16, "RPBE": 1.73, "ωB97M-V": 3.77}, {"member": "bare α-Al₂O₃(0001)", "note": "[Al with 3 HCOO, 3 H] → [vacancy, 3 H] + Al(HCOO)₃. With 3 HCOO, the Al atom has moved 5.6 Å from its site. Its own record lists a doubt.", "r²SCAN+rVV10": 6.46, "HSE06-D3(BJ)": 6.5, "rev-vdW-DF2": 5.93, "RPBE": 4.38, "ωB97M-V": 6.47}, {"member": "bare α-Fe₂O₃(01-12)", "note": "[Fe with 3 HCOO, 3 H] → [vacancy, 3 H] + Fe(HCOO)₃. By a learned potential, the surface with 3 HCOO on its Fe atom and 3 H on its O atoms is metastable by about 0.4 eV. HSE06-D3(BJ) is less sure here. Its own record lists a doubt.", "r²SCAN+rVV10": 4.75, "HSE06-D3(BJ)": 4.72, "rev-vdW-DF2": 3.8, "RPBE": 1.75}, {"member": "bare β-Ga₂O₃(010)", "note": "[Ga with 3 HCOO, 3 H] → [vacancy, 3 H] + Ga(HCOO)₃. With 3 HCOO, 1 of the surface's own O has changed site. That state's energy includes this, on which the methods can differ much. With 3 HCOO, the Ga atom has moved 3.8 Å from its site, and is already partly removed. Around the vacancy, 1 of the surface's own O has changed site. That state's energy includes this, on which the methods can differ much. By a learned potential, the surface with 3 HCOO on its Ga atom and 3 H on its O atoms is metastable by about 0.5 eV. The whole face can rebuild to a lower form.", "r²SCAN+rVV10": 5.01, "HSE06-D3(BJ)": 4.9, "rev-vdW-DF2": 4.15, "RPBE": 2.22, "ωB97M-V": 5.01}]}, {"quantity": "the energy of the whole removal from this site, in eV", "methods_and_checks": ["A model of a step in thermal atomic layer etching. Materials and reagents are varied systematically, so this pair needn't be a known or workable etch. Each value is the energy of its equation's right side less the left, so a large positive one is a very unfavourable step. What isn't in square brackets is a gas. Each gas is the one written molecule, though some would condense or form dimers, as those of Al and Ga do strongly. Plane-wave PAW DFT, with no zero-point terms. Learned potentials proposed the structures, r²SCAN+rVV10 converged them, and any other method is a single point on those. RPBE has no dispersion term, so can put a state that dispersion binds, as it does a large adsorbed molecule, far too high. This sort missed our check against whether acetylacetone etches oxide powders continuously, a little or not at all, which tests only an order. Over 9 cases, the energy of an atom's whole removal from one flat face in r²SCAN+rVV10 put 7 of 20 like pairs (35%) in the measured order, where the mark was 75% and chance gives 50%. So these energies alone don't tell which oxides an acid etches. No other acid was tested. Split afterwards, 4 of 6 pairs of one valence were right, but only 3 of the other 14. The likely reason is that these energies lack the entropy of the gas that is used up, and so favour a metal that takes more ligands. With two or more ligands on the atom, one search alone can miss a far lower form. "], "members": [{"member": "amorphous SiO₂ with 1.4 free OH per nm²", "note": "[surface] + 4 HCOOH → [vacancy, 4 H] + Si(HCOO)₄. Around the vacancy, 1 proton lies under the surface, and no way there was calculated. So that state's energy isn't that of binding on top. Around the vacancy, 1 of the surface's own O has changed site. That state's energy includes this, on which the methods can differ much. By a learned potential, the surface without its Si atom and with 4 H in its place is metastable by about 1.1 eV. The reacting Si is in a strained three-membered ring, so it's probably more reactive than most of a silica surface. The whole face can rebuild to a lower form. Its own record lists a doubt.", "r²SCAN+rVV10": -1.98, "HSE06-D3(BJ)": -1.78, "rev-vdW-DF2": -1.61, "RPBE": -0.83, "ωB97M-V": -1.9}, {"member": "bare CaO(100)", "note": "[surface] + 2 HCOOH → [vacancy, 2 H] + Ca(HCOO)₂.", "r²SCAN+rVV10": -0.21, "HSE06-D3(BJ)": 0.05, "rev-vdW-DF2": -0.16, "RPBE": -0.5, "ωB97M-V": -0.13}, {"member": "bare CoO(100)", "note": "[surface] + 2 HCOOH → [vacancy, 2 H] + Co(HCOO)₂. HSE06-D3(BJ), RPBE and rev-vdW-DF2 are less sure here. Its own record lists a doubt.", "r²SCAN+rVV10": 0.46, "HSE06-D3(BJ)": 0.7, "rev-vdW-DF2": 0.01, "RPBE": 0.05}, {"member": "bare Cr₂O₃(01-12)", "note": "[surface] + 3 HCOOH → [vacancy, 3 H] + Cr(HCOO)₃. Its own record lists a doubt.", "r²SCAN+rVV10": -1.15, "HSE06-D3(BJ)": -0.88, "rev-vdW-DF2": -0.77, "RPBE": -0.51, "ωB97M-V": -1.1}, {"member": "bare CuO(111)", "note": "[surface] + 2 HCOOH → [vacancy, 2 H] + Cu(HCOO)₂. RPBE and rev-vdW-DF2 are less sure here. Its own record lists a doubt.", "r²SCAN+rVV10": -0.19, "HSE06-D3(BJ)": -0.31, "RPBE": 0.04}, {"member": "bare Cu₂O(111)", "note": "[surface] + HCOOH → [vacancy, 1 H] + Cu(HCOO). Around the vacancy, 1 of the surface's own O has changed site. That state's energy includes this, on which the methods can differ much. In the surface without its Cu atom and with 1 H in its place, the gap has all but closed in r²SCAN+rVV10, and the methods can differ much over that. In r²SCAN+rVV10 the vacancy can heal by 0.2 eV. RPBE and rev-vdW-DF2 are less sure here. Its own record lists a doubt.", "r²SCAN+rVV10": 2.36, "HSE06-D3(BJ)": 3.03, "rev-vdW-DF2": 2.06, "RPBE": 1.52}, {"member": "bare MgO(100)", "note": "[surface] + 2 HCOOH → [vacancy, 2 H] + Mg(HCOO)₂.", "r²SCAN+rVV10": 0.59, "HSE06-D3(BJ)": 0.91, "rev-vdW-DF2": 0.59, "RPBE": 0.53, "ωB97M-V": 0.65}, {"member": "bare NiO(100)", "note": "[surface] + 2 HCOOH → [vacancy, 2 H] + Ni(HCOO)₂. In r²SCAN+rVV10 another spin of Ni(HCOO)₂ lies within 0.3 eV, which the other methods didn't calculate and may prefer. HSE06-D3(BJ) is less sure here.", "r²SCAN+rVV10": 1.03, "HSE06-D3(BJ)": 1.17, "rev-vdW-DF2": 0.85, "RPBE": 0.74, "ωB97M-V": 1.16}, {"member": "bare amorphous Al₂O₃", "note": "[surface] + 3 HCOOH → [vacancy, 3 H] + Al(HCOO)₃. Around the vacancy, 1 of the surface's own O has changed site. That state's energy includes this, on which the methods can differ much. Its own record lists a doubt.", "r²SCAN+rVV10": -2.95, "HSE06-D3(BJ)": -2.61, "rev-vdW-DF2": -2.59, "RPBE": -2.04, "ωB97M-V": -2.77}, {"member": "bare amorphous HfO₂", "note": "[surface] + 4 HCOOH → [vacancy, 4 H] + Hf(HCOO)₄. Its own record lists a doubt.", "r²SCAN+rVV10": -3.37, "HSE06-D3(BJ)": -2.87, "rev-vdW-DF2": -2.82, "RPBE": -2.12, "ωB97M-V": -3.23}, {"member": "bare anatase TiO₂(101)", "note": "[surface] + 4 HCOOH → [vacancy, 4 H] + Ti(HCOO)₄. Around the vacancy, 1 proton lies under the surface, and no way there was calculated. So that state's energy isn't that of binding on top. Its own record lists a doubt.", "r²SCAN+rVV10": -0.81, "HSE06-D3(BJ)": 0.0, "rev-vdW-DF2": -0.47, "RPBE": 0.43, "ωB97M-V": -0.54}, {"member": "bare bixbyite In₂O₃(111)", "note": "[surface] + 3 HCOOH → [vacancy, 3 H] + In(HCOO)₃.", "r²SCAN+rVV10": -0.96, "HSE06-D3(BJ)": -0.72, "rev-vdW-DF2": -0.78, "RPBE": -0.71, "ωB97M-V": -0.82}, {"member": "bare bixbyite Sc₂O₃(111)", "note": "[surface] + 3 HCOOH → [vacancy, 3 H] + Sc(HCOO)₃.", "r²SCAN+rVV10": -0.61, "HSE06-D3(BJ)": -0.3, "rev-vdW-DF2": -0.44, "RPBE": -0.49, "ωB97M-V": -0.51}, {"member": "bare bixbyite Y₂O₃(111)", "note": "[surface] + 3 HCOOH → [vacancy, 3 H] + Y(HCOO)₃.", "r²SCAN+rVV10": -0.9, "HSE06-D3(BJ)": -0.71, "rev-vdW-DF2": -0.76, "RPBE": -0.99, "ωB97M-V": -0.83}, {"member": "bare hexagonal La₂O₃(0001)", "note": "[surface] + 3 HCOOH → [vacancy, 3 H] + La(HCOO)₃.", "r²SCAN+rVV10": -1.37, "HSE06-D3(BJ)": -1.19, "rev-vdW-DF2": -1.25, "RPBE": -1.73, "ωB97M-V": -1.36}, {"member": "bare monoclinic HfO₂(-111)", "note": "[surface] + 4 HCOOH → [vacancy, 4 H] + Hf(HCOO)₄.", "r²SCAN+rVV10": -1.9, "HSE06-D3(BJ)": -1.37, "rev-vdW-DF2": -1.52, "RPBE": -1.03, "ωB97M-V": -1.74}, {"member": "bare monoclinic ZrO₂(-111)", "note": "[surface] + 4 HCOOH → [vacancy, 4 H] + Zr(HCOO)₄.", "r²SCAN+rVV10": -1.74, "HSE06-D3(BJ)": -1.16, "rev-vdW-DF2": -1.39, "RPBE": -0.93, "ωB97M-V": -1.59}, {"member": "bare rutile GeO₂(110)", "note": "[surface] + 4 HCOOH → [vacancy, 4 H] + Ge(HCOO)₄. Its own record lists a doubt.", "r²SCAN+rVV10": -1.5, "HSE06-D3(BJ)": -0.99, "rev-vdW-DF2": -1.14, "RPBE": -0.35, "ωB97M-V": -1.32}, {"member": "bare rutile SnO₂(110)", "note": "[surface] + 4 HCOOH → [vacancy, 4 H] + Sn(HCOO)₄. Its own record lists a doubt.", "r²SCAN+rVV10": -2.19, "HSE06-D3(BJ)": -1.53, "rev-vdW-DF2": -1.81, "RPBE": -1.21, "ωB97M-V": -1.94}, {"member": "bare rutile TiO₂(110)", "note": "[surface] + 4 HCOOH → [vacancy, 4 H] + Ti(HCOO)₄. Its own record lists a doubt.", "r²SCAN+rVV10": -1.14, "HSE06-D3(BJ)": -0.37, "rev-vdW-DF2": -0.7, "RPBE": 0.22, "ωB97M-V": -0.91}, {"member": "bare wurtzite ZnO(10-10)", "note": "[surface] + 2 HCOOH → [vacancy, 2 H] + Zn(HCOO)₂.", "r²SCAN+rVV10": -0.32, "HSE06-D3(BJ)": -0.23, "RPBE": -0.56, "ωB97M-V": -0.38}, {"member": "bare α-Al₂O₃(0001)", "note": "[surface] + 3 HCOOH → [vacancy, 3 H] + Al(HCOO)₃. Its own record lists a doubt.", "r²SCAN+rVV10": -2.22, "HSE06-D3(BJ)": -1.8, "rev-vdW-DF2": -1.89, "RPBE": -1.48, "ωB97M-V": -2.05}, {"member": "bare α-Fe₂O₃(01-12)", "note": "[surface] + 3 HCOOH → [vacancy, 3 H] + Fe(HCOO)₃. HSE06-D3(BJ) is less sure here. Its own record lists a doubt.", "r²SCAN+rVV10": -0.77, "HSE06-D3(BJ)": -0.88, "rev-vdW-DF2": -0.12, "RPBE": -0.05, "ωB97M-V": -1.0}, {"member": "bare β-Ga₂O₃(010)", "note": "[surface] + 3 HCOOH → [vacancy, 3 H] + Ga(HCOO)₃. Around the vacancy, 1 of the surface's own O has changed site. That state's energy includes this, on which the methods can differ much. The whole face can rebuild to a lower form.", "r²SCAN+rVV10": -3.5, "HSE06-D3(BJ)": -3.23, "rev-vdW-DF2": -3.13, "RPBE": -2.97, "ωB97M-V": -3.35}]}, {"quantity": "the energy of the whole removal from the bulk crystal, in eV", "methods_and_checks": ["A model of a step in thermal atomic layer etching. Materials and reagents are varied systematically, so this pair needn't be a known or workable etch. Each value is the energy of its equation's right side less the left, so a large positive one is a very unfavourable step. What isn't in square brackets is a gas. Each gas is the one written molecule, though some would condense or form dimers, as those of Al and Ga do strongly. Plane-wave PAW DFT, with no zero-point terms. Learned potentials proposed the structures, r²SCAN+rVV10 converged them, and any other method is a single point on those. RPBE has no dispersion term, so can put a state that dispersion binds, as it does a large adsorbed molecule, far too high. This sort missed our check against whether acetylacetone etches oxide powders continuously, a little or not at all, which tests only an order. Over 9 cases, the energy of an atom's whole removal from one flat face in r²SCAN+rVV10 put 7 of 20 like pairs (35%) in the measured order, where the mark was 75% and chance gives 50%. So these energies alone don't tell which oxides an acid etches. No other acid was tested. Split afterwards, 4 of 6 pairs of one valence were right, but only 3 of the other 14. The likely reason is that these energies lack the entropy of the gas that is used up, and so favour a metal that takes more ligands. With two or more ligands on the atom, one search alone can miss a far lower form. "], "members": [{"member": "bare CaO(100)", "note": "[Ca's share of the crystal] + 2 HCOOH → Ca(HCOO)₂ + H₂O. It doesn't depend on the face.", "r²SCAN+rVV10": 0.59, "HSE06-D3(BJ)": 0.78, "rev-vdW-DF2": 0.52, "RPBE": -0.13, "ωB97M-V": 0.59}, {"member": "bare CoO(100)", "note": "[Co's share of the crystal] + 2 HCOOH → Co(HCOO)₂ + H₂O. It doesn't depend on the face. RPBE is less sure here. Its own record lists a doubt.", "r²SCAN+rVV10": 1.12, "HSE06-D3(BJ)": 0.99, "rev-vdW-DF2": 1.0, "RPBE": 0.24}, {"member": "bare Cr₂O₃(01-12)", "note": "[Cr's share of the crystal] + 3 HCOOH → Cr(HCOO)₃ + 1.5 H₂O. It doesn't depend on the face. Its own record lists a doubt.", "r²SCAN+rVV10": 0.76, "HSE06-D3(BJ)": 0.86, "RPBE": 0.24, "ωB97M-V": 0.85}, {"member": "bare CuO(111)", "note": "[Cu's share of the crystal] + 2 HCOOH → Cu(HCOO)₂ + H₂O. It doesn't depend on the face. Its own record lists a doubt.", "r²SCAN+rVV10": 0.8, "HSE06-D3(BJ)": 0.78, "rev-vdW-DF2": 0.71, "RPBE": 0.1}, {"member": "bare Cu₂O(111)", "note": "[Cu's share of the crystal] + HCOOH → Cu(HCOO) + 0.5 H₂O. It doesn't depend on the face. Its own record lists a doubt.", "r²SCAN+rVV10": 2.65, "HSE06-D3(BJ)": 2.33, "rev-vdW-DF2": 2.26, "RPBE": 1.69}, {"member": "bare MgO(100)", "note": "[Mg's share of the crystal] + 2 HCOOH → Mg(HCOO)₂ + H₂O. It doesn't depend on the face.", "r²SCAN+rVV10": 1.04, "HSE06-D3(BJ)": 1.27, "rev-vdW-DF2": 0.85, "RPBE": 0.31, "ωB97M-V": 1.04}, {"member": "bare NiO(100)", "note": "[Ni's share of the crystal] + 2 HCOOH → Ni(HCOO)₂ + H₂O. In r²SCAN+rVV10 another spin of Ni(HCOO)₂ lies within 0.3 eV, which the other methods didn't calculate and may prefer. It doesn't depend on the face.", "r²SCAN+rVV10": 1.44, "HSE06-D3(BJ)": 1.38, "rev-vdW-DF2": 1.18, "RPBE": 0.43, "ωB97M-V": 1.41}, {"member": "bare anatase TiO₂(101)", "note": "[Ti's share of the crystal] + 4 HCOOH → Ti(HCOO)₄ + 2 H₂O. It doesn't depend on the face. Its own record lists a doubt.", "r²SCAN+rVV10": 0.75, "HSE06-D3(BJ)": 1.36, "rev-vdW-DF2": 0.83, "ωB97M-V": 0.97}, {"member": "bare bixbyite In₂O₃(111)", "note": "[In's share of the crystal] + 3 HCOOH → In(HCOO)₃ + 1.5 H₂O. It doesn't depend on the face.", "r²SCAN+rVV10": 0.28, "HSE06-D3(BJ)": 0.42, "rev-vdW-DF2": 0.14, "RPBE": -0.4}, {"member": "bare bixbyite Sc₂O₃(111)", "note": "[Sc's share of the crystal] + 3 HCOOH → Sc(HCOO)₃ + 1.5 H₂O. It doesn't depend on the face.", "r²SCAN+rVV10": 0.77, "HSE06-D3(BJ)": 1.02, "rev-vdW-DF2": 0.73, "RPBE": 0.19, "ωB97M-V": 0.82}, {"member": "bare bixbyite Y₂O₃(111)", "note": "[Y's share of the crystal] + 3 HCOOH → Y(HCOO)₃ + 1.5 H₂O. It doesn't depend on the face.", "r²SCAN+rVV10": 0.51, "HSE06-D3(BJ)": 0.69, "rev-vdW-DF2": 0.48, "RPBE": -0.11}, {"member": "bare hexagonal La₂O₃(0001)", "note": "[La's share of the crystal] + 3 HCOOH → La(HCOO)₃ + 1.5 H₂O. It doesn't depend on the face.", "r²SCAN+rVV10": 0.16, "HSE06-D3(BJ)": 0.39, "rev-vdW-DF2": 0.14, "RPBE": -0.63, "ωB97M-V": 0.2}, {"member": "bare monoclinic HfO₂(-111)", "note": "[Hf's share of the crystal] + 4 HCOOH → Hf(HCOO)₄ + 2 H₂O. It doesn't depend on the face.", "r²SCAN+rVV10": 0.61, "HSE06-D3(BJ)": 0.99, "rev-vdW-DF2": 0.65, "RPBE": 0.3, "ωB97M-V": 0.71}, {"member": "bare monoclinic ZrO₂(-111)", "note": "[Zr's share of the crystal] + 4 HCOOH → Zr(HCOO)₄ + 2 H₂O. It doesn't depend on the face.", "r²SCAN+rVV10": 0.58, "HSE06-D3(BJ)": 1.06, "rev-vdW-DF2": 0.65, "RPBE": 0.29, "ωB97M-V": 0.73}, {"member": "bare rutile GeO₂(110)", "note": "[Ge's share of the crystal] + 4 HCOOH → Ge(HCOO)₄ + 2 H₂O. It doesn't depend on the face. Its own record lists a doubt.", "r²SCAN+rVV10": 0.95, "HSE06-D3(BJ)": 1.19, "rev-vdW-DF2": 0.83, "RPBE": 0.47, "ωB97M-V": 1.09}, {"member": "bare rutile SnO₂(110)", "note": "[Sn's share of the crystal] + 4 HCOOH → Sn(HCOO)₄ + 2 H₂O. It doesn't depend on the face. Its own record lists a doubt.", "r²SCAN+rVV10": 0.32, "HSE06-D3(BJ)": 0.74, "rev-vdW-DF2": 0.22, "RPBE": -0.04, "ωB97M-V": 0.58}, {"member": "bare rutile TiO₂(110)", "note": "[Ti's share of the crystal] + 4 HCOOH → Ti(HCOO)₄ + 2 H₂O. It doesn't depend on the face. Its own record lists a doubt.", "r²SCAN+rVV10": 0.74, "HSE06-D3(BJ)": 1.34, "rev-vdW-DF2": 0.8, "RPBE": 0.65, "ωB97M-V": 0.99}, {"member": "bare wurtzite ZnO(10-10)", "note": "[Zn's share of the crystal] + 2 HCOOH → Zn(HCOO)₂ + H₂O. It doesn't depend on the face.", "r²SCAN+rVV10": 0.93, "HSE06-D3(BJ)": 0.93, "rev-vdW-DF2": 0.74, "RPBE": 0.2, "ωB97M-V": 0.87}, {"member": "bare α-Al₂O₃(0001)", "note": "[Al's share of the crystal] + 3 HCOOH → Al(HCOO)₃ + 1.5 H₂O. It doesn't depend on the face. Its own record lists a doubt.", "r²SCAN+rVV10": 0.7, "HSE06-D3(BJ)": 0.96, "rev-vdW-DF2": 0.68, "RPBE": 0.23}, {"member": "bare α-Fe₂O₃(01-12)", "note": "[Fe's share of the crystal] + 3 HCOOH → Fe(HCOO)₃ + 1.5 H₂O. It doesn't depend on the face. Its own record lists a doubt.", "r²SCAN+rVV10": 0.92, "HSE06-D3(BJ)": 0.78, "rev-vdW-DF2": 1.07, "RPBE": 0.45, "ωB97M-V": 0.87}, {"member": "bare β-Ga₂O₃(010)", "note": "[Ga's share of the crystal] + 3 HCOOH → Ga(HCOO)₃ + 1.5 H₂O. It doesn't depend on the face.", "r²SCAN+rVV10": 0.48, "HSE06-D3(BJ)": 0.65, "rev-vdW-DF2": 0.39, "RPBE": -0.04, "ωB97M-V": 0.59}]}]}